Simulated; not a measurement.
{"formula": "YHfRh2", "space_group": "P4/mmm", "property": "relaxed structure and formation energy", "method": {"name": "r²SCAN", "program": "dft", "known_error": "On alloys and other crystals with few anions or none in our tests, it missed measured formation enthalpies by 0.05 eV per atom and volumes by 1.5% on average. Its competing phases and elements may have used one too. Put on one zero, their energies agreed within 0.13 meV per atom in nine of ten, but about one magnetic run in fifty ended in another state."}, "notes": ["A learned potential took the relaxation's first steps, and DFT finished it. No distortion of lower symmetry was looked for, except any that an order of spins or orbitals brings, so the crystal may be unstable against one.", "The values with spin–orbit coupling rest on a further run, with no atom moved. All the others leave it out.", "The hull is built from a list of measured and predicted phases of these elements, in the same method. Most of those were relaxed by a learned potential and then loosely by DFT, which in a few left the potential's cell as it was.", "In our tests the cohesive energies of 22 transition metals missed by 0.4 eV per atom on average, and a compound carries its elements' errors in proportion.", "The states at the Fermi level are averaged over about 0.1 eV.", "The formation energy is relative to hcp Y (ferromagnetic in r²SCAN, unlike the real metal; the moments lower that metal by about 40 meV per Y atom), hcp Hf and fcc Rh."], "values": {"formation_energy_eV_per_atom": -0.906, "energy_above_hull_meV_per_atom": 4, "cohesive_energy_eV_per_atom": 6.25, "band_gap_eV": 0.0, "states_at_fermi_level_per_eV_per_atom": 0.65, "unenhanced_sommerfeld_coefficient_mJ_per_K2_per_mol_of_atoms": 1.54, "density_g_per_cm3": 10.54, "volume_Å3_per_atom": 18.64, "magnetic_order": "none", "formation_energy_with_spin_orbit_eV_per_atom": -0.908, "band_gap_with_spin_orbit_eV": 0.0, "states_at_fermi_level_with_spin_orbit_per_eV_per_atom": 0.66, "dimensions_of_bonding": 3, "is_polar": false, "nearest_neighbours_Å": {"Hf–Rh": 2.78, "Y–Rh": 3.03}, "neighbours": {"Y": "8 Rh at 3.03 Å, 4 Y at 3.27 Å and 2 Hf at 3.50 Å", "Hf": "8 Rh at 2.78 Å, 4 Hf at 3.27 Å and 2 Y at 3.50 Å", "Rh": "4 Hf at 2.78 Å, 4 Y at 3.03 Å and 5 Rh (1 at 3.08 and 4 at 3.27 Å)"}, "lowest_mixture_of_other_formulas": [{"formula": "HfRh", "space_group": "Cmcm", "share_of_atoms": 0.5, "formation_energy_eV_per_atom": -0.946, "structure_is_by_analogy": true}, {"formula": "YRh", "space_group": "Pm-3m", "share_of_atoms": 0.5, "formation_energy_eV_per_atom": -0.874, "structure_is_from": "the Materials Project"}], "energy_above_that_mixture_meV_per_atom": 4}, "structure": {"cell": {"a": 3.266, "c": 6.991}, "sites": [["Y", "1a", 0, 0, 0], ["Hf", "1b", 0, 0, 0.5], ["Rh", "2h", 0.5, 0.5, 0.2795]], "relaxed_in": "r²SCAN", "before_relaxation": {"source": "a calculated one from the Alexandria database", "space_group": "P4/mmm", "cell": {"a": 3.319, "c": 6.871}, "sites": [["Y", "1a", 0, 0, 0], ["Hf", "1b", 0, 0, 0.5], ["Rh", "2h", 0.5, 0.5, 0.2777]]}}, "notes_on_the_results": {"notes": ["An estimate puts this formula's other structure higher. It rests on a stored DFT result in the DFT code's r²SCAN+rVV10, shifted by a fit to the scale of the DFT code's r²SCAN. Only the shift depends on a structure that a learned potential relaxed. The nearest is in space group Fm-3m, and is estimated to lie about 95 meV per atom higher.", "The relaxed crystal is itself among the listed phases, one from Alexandria.", "No lower state came from starting with parallel or opposed spins."]}, "run_times": {"relaxation_and_ground_state": ["The learned potential PET-MAD, first guess at the structure, which DFT may not use (4 atoms): 15 s on 4 vCPUs (AMD EPYC).", "r²SCAN single point, 11 runs: from 5 s (4 atoms, 512 k-points, light settings) to 16 s (8 atoms, 256 k-points, spin-polarised, light settings) on 4 vCPUs (AMD EPYC), summing to 2.0 min.", "r²SCAN relaxation (4 atoms, 486 k-points, 6 steps): 13 s on 4 vCPUs (AMD EPYC).", "r²SCAN relaxation (4 atoms, 2,800 k-points, 6 steps): 13 s on 16 vCPUs (AMD EPYC).", "r²SCAN single point with band energies (4 atoms, 576 k-points, bands at 270 k-points): 12 s on 4 vCPUs (AMD EPYC).", "r²SCAN single point with density of states (4 atoms, 2,000 k-points): 14 s on 4 vCPUs (AMD EPYC).", "r²SCAN+SOC single point with density of states (4 atoms, 2,000 k-points): 17 s on 16 vCPUs (AMD EPYC).", "Together these used 20 vCPU-minutes."]}}